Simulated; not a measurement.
{"formula": "GaAs", "space_group": "F-43m", "property": "the optical frequencies, with the atoms that move in each", "method": {"name": "lattice dynamics at Γ, starting from the crystal as relaxed in r²SCAN+D4", "program": "our DFT code", "run_in": "r²SCAN+D4", "as_run": ["Our DFT code calculated the vibrations at Γ from displacements in r²SCAN+D4, for the relaxed crystal."], "in_general": "The harmonic frequencies at the zone centre of the primitive cell are calculated in the ground state's own method and magnetic order, for a metal or an insulator. They leave out the longitudinal shift, anharmonicity and the rest of the zone, so they can't show that a crystal is stable. Against 15 or more crystals' measurements, r²SCAN's and HSE06's highest frequency was typically 2 or 3% off, more if soft. Our DFT code gives the force constants, or VASP the forces on displaced atoms, from which our own scripts take them. The scripts impose the crystal's symmetry and the acoustic sum rule, and find the modes."}, "notes": ["Our DFT code calculated the vibrations at Γ from displacements in r²SCAN+D4, for the relaxed crystal."], "values": {"lowest_optical_vibration_at_Γ_in_cm⁻¹": 269, "highest_vibration_at_Γ_without_the_longitudinal_shift_in_cm⁻¹": 269}, "structure": {"cell": {"a": 5.643}, "sites": [["Ga", "4a", 0, 0, 0], ["As", "4c", 0.25, 0.25, 0.25]], "relaxed_in": "r²SCAN+D4", "starting_structure": "a measured one from the Crystallography Open Database"}, "notes_on_the_results": {"notes": ["Optical vibrations at Γ in cm⁻¹: 269 (×3). Its kinetic energy is 52% Ga and 48% As. In a polar crystal these are the transverse frequencies.", "Each element's frequency in cm⁻¹, if one of its atoms moved in every primitive cell, all in step, with the other atoms held, as a root mean square over sites and directions: Ga 194 and As 187. That leaves out the forces between an atom and its own copies, the nearest 4.0 Å away, so an atom that moved alone could be far faster. The root mean square of all the frequencies at Γ, with the three acoustic ones as zero, is 190 cm⁻¹."]}, "run_times": {"this_calculation": ["Our DFT code, r²SCAN+D4 finite-difference Γ-point phonons with their ground state (2 atoms, 8×8×8 k-mesh): 6 s on 4 vCPUs (Intel Xeon)."]}}